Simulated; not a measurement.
{"formula": "Zr6FeGe2", "space_group": "P-62m", "property": "magnetic ground state among collinear orders", "method": {"name": "r²SCAN", "program": "dft", "known_error": "On metals of V to Ni other than oxides and halides in our tests, it told rightly whether a magnet has a net moment or is an antiferromagnet in 82 of 96, made strong magnets' net moments 14% too large on average, and gave moments to 13 of 22 that have no magnetic order. Its competing phases and elements may have used any of our builds. Put on one zero, their energies agreed within 0.13 meV per atom in nine of ten, but about one magnetic run in fifty ended in another state."}, "notes": ["The moments are spins alone, and a site's is that within a sphere whose radius is about 0.4 of its atom's shortest bond.", "A label such as Zr1 counts that element's sites, in the structure's order.", "Moments that are too large can reverse the polarisation's sign, as they do in iron.", "r²SCAN puts the magnetic metals Cr, Fe and Co too low in energy beside many of their compounds, so one that has been made can seem unstable, most of all where that element is among its competing phases.", "In our tests r²SCAN made most magnetic metals' net moments too large, a few by over half. A weak moment can be several times too large, and even a large one may not be real."], "caution": "Some of these results are doubtful; see the notes after them.", "structure": {"cell": {"a": 7.473, "c": 3.71}, "sites": [["Zr", "3f", 0.4111, 0, 0], ["Zr", "3g", 0.7525, 0, 0.5], ["Fe", "1a", 0, 0, 0], ["Ge", "2d", "1/3", "2/3", 0.5]], "relaxed_in": "r²SCAN", "starting_structure": "a calculated one from the Alexandria database"}, "values": {"magnetic_order": "ferromagnetic", "kind_of_order_is_decided_in_this_method": false, "net_moment_μB_per_formula_unit": 2.89, "magnetisation_T": 0.19, "site_moments_μB": {"Zr1": 0.15, "Fe": 2.11}, "spin_polarisation_at_fermi_level_percent": -9, "list_of_orders": [{"order": "parallel spins", "energy_meV_per_magnetic_atom": 0}, {"order": "spins opposed in none of the Fe–Fe pairs at 3.71 Å and 1/3 at 7.47 Å", "energy_meV_per_magnetic_atom": 11.4}, {"order": "spins opposed in none of the Fe–Fe pairs at 3.71 Å and 2/3 at 7.47 Å", "energy_meV_per_magnetic_atom": 18.1}, {"order": "spins opposed in half of the Fe–Fe pairs at 3.71 Å and none at 7.47 Å", "energy_meV_per_magnetic_atom": 22}, {"order": "spins opposed in all of the Fe–Fe pairs at 3.71 Å and none at 7.47 Å", "energy_meV_per_magnetic_atom": 51}]}, "ground_state": {"method": "r²SCAN", "program": "dft", "energy_above_hull_meV_per_atom": 68}, "notes_on_the_results": {"notes": ["By their coarse meshes of k-points, the list's energies can be several meV off.", "The polarisation is averaged over about 0.1 eV, and is negative since it favours the minority spin.", "The magnetic order is undecided, since the lowest states are too close to rank with confidence. One of them has opposed spins and no net moment, and the values are for another.", "This is the lowest state found from 12 collinear starts. The list's distances and energies, per Fe, are from rougher runs with fewer k-points, on the structure relaxed from parallel spins. With the two compared states relaxed and with the full k-points, the best other state of short period (spins opposed in none of the pairs at 3.71 Å and 2/3 at 7.47 Å) lies 6.3 meV per Fe higher. An order that turns over less often, as with two layers up and two down, or unevenly, as with one spin in four, lies closer to parallel spins, at +3.0 meV per Fe with the full k-points, but isn't counted as the best other state. The list leaves out further states, from +36 up."]}}